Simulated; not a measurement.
{"formula": "YHg3", "space_group": "P6_3/mmc", "property": "orbital make-up of the electronic states", "method": {"name": "r²SCAN, with Löwdin's projections of the states", "program": "our DFT code", "known_error": "In our tests on 61 crystals, our DFT code and VASP agreed within 0.05 eV on a centre and 1 point on a share nine times in ten, but another choice of orbitals often changes a share by 10 to 60% of itself, and typically moves a centre by 0.1 eV, or by 0.3 for an early metal's d and 0.7 for a metal's p."}, "notes": ["Our DFT code projects the states on free atoms' orbitals, made orthogonal by Löwdin's method, and our own script averages over energy, so counts and shares are approximate.", "A shell's centre is the mean energy of the middle 80% of its filled states, over all its element's atoms, and its marks are the means around their 10% and 90% points. Its count includes its share of the bonds, so a formally empty shell has one too.", "Energies are from the Fermi level, and states are counted down to −17 eV. A shell may have gaps between its marks, so its centre is a mean and needn't be a level. Weight in a distant band can pull a mark far out, and the centre too.", "Densities of states are of both spins, and are converged to about 5%, except beside narrow peaks and in dips. Those at the Fermi level are averaged over about 0.1 eV, so beside a steep edge they take in its tail.", "The rest of the states lies in shells that aren't named, such as most elements' outer s, or in no orbital, as between the atoms. Most metals' empty p shells aren't projected on, so their neighbours' counts and shares take in part of that weight.", "The d shell of Y is wide enough to take in part of the neighbours' states, so its weight in the filled states and at the Fermi level can be too high.", "These states are calculated without spin–orbit coupling, which would split Hg 5d."], "values": {"filled_shells": {"Y 4d": {"electrons_per_atom": 2.7, "centre_eV": -2.36, "lower_mark_eV": -7.3, "upper_mark_eV": -0.2}, "Hg 5d": {"electrons_per_atom": 9.9, "centre_eV": -7.71, "lower_mark_eV": -8.5, "upper_mark_eV": -6.9}}, "states_at_the_fermi_level_per_eV_per_atom": 0.46, "mean_states_per_eV_per_atom_in_ranges_from_the_fermi_level": {"−1.5 to 0 eV": 0.45, "−0.3 to 0 eV": 0.52, "0 to 0.3 eV": 0.5, "0 to 1.5 eV": 0.47}, "shares_at_the_fermi_level_percent": {"Y 4d": 57, "Hg 5d": 3, "the rest": 39}, "states_at_the_fermi_level_per_eV_per_atom_of_its_element": {"Y 4d": 1.07, "Hg 5d": 0.02}}, "structure": {"cell": {"a": 6.611, "c": 4.941}, "sites": [["Y", "2c", "1/3", "2/3", 0.25], ["Hg", "6h", 0.8347, 0.6694, 0.25]], "relaxed_in": "r²SCAN", "starting_structure": "a measured one from the Crystallography Open Database"}, "ground_state": {"method": "r²SCAN", "program": "our DFT code", "energy_above_hull_meV_per_atom": 0, "magnetic_order": "none"}, "notes_on_the_results": {"notes": ["Within 1.5 eV of the Fermi level the density of states, per eV and atom and averaged over about 0.1 eV, is highest (0.60) at +0.30 eV. Within 1.5 eV of the Fermi level it is lowest (0.24) at the lower end of that range."]}, "run_times": {"this_property": ["Our DFT code, r²SCAN single point with density of states (8 atoms, 252 k-points, 1,872-point k-mesh for the density of states): 39 s on 4 vCPUs (AMD EPYC)."]}}